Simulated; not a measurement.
{"formula": "AuF4", "space_group": "Fdd2", "property": "infrared spectrum", "method": {"name": "r²SCAN, from the harmonic vibrations at Γ and the Born charges, with those charges from Berry phases, and with the electronic permittivity in HSE06", "program": "dft", "known_error": "In our tests of r²SCAN on 200 measured infrared and Raman lines of 41 crystals, half of the frequencies were within 1.6% and nine in ten within 7%, soft ones worst, but no intensity was compared with a measurement; none of those tests was on a magnet."}, "notes": ["In our tests HSE06's electronic permittivity was 5% below the measured one in MnO, and 7 to 25% below PBEsol+U's in four oxides.", "By symmetry, the optical modes are 7A2, seen in Raman spectra alone; and 6A1 + 7B1 + 7B2, seen in both Raman and infrared spectra.", "Only a few kinds of bond are examined in naming a mode's motion, so it may also stretch others.", "The magnetic order has less symmetry than the atoms, and the modes are averaged over its domains, so any splitting that it causes is left out.", "The lines are at their harmonic, transverse frequencies. Stability away from Γ wasn't calculated. Intensities are areas, averaged over directions and for a mole of the formula as it's written. A relative one has the largest as 100, and is null where symmetry forbids the line. Brackets give the direction of the field that is absorbed. Only the main shares of the kinetic energy are given.", "The values leave out spin–orbit coupling.", "The remaining notes are on the crystal's structure and ground state.", "r²SCAN can choose the wrong magnetic order, or give one to a crystal that really has none."], "caution": "Some of these results are doubtful; see the notes after them.", "structure": {"cell": {"a": 9.63, "b": 10.308, "c": 5.6}, "sites": [["Au", "8a", 0, 0, 0], ["F", "16b", 0.115, 0.0765, 0.2564], ["F", "16b", 0.116, 0.0756, 0.7658]], "relaxed_in": "r²SCAN", "starting_structure": "a calculated one from the Alexandria database"}, "values": {"infrared_active_lines": 20, "strongest_line_cm-1": 472, "its_intensity_km_per_mol": 179, "total_intensity_km_per_mol": 881, "highest_polar_longitudinal_frequency_cm-1": 657, "lines": [{"frequency_cm-1": 74, "symmetry": "A1 (∥ c)", "relative_intensity": 0, "raman_active": true, "kinetic_energy": "F 100%"}, {"frequency_cm-1": 76, "symmetry": "A2", "relative_intensity": null, "raman_active": true, "kinetic_energy": "Au 76%, F 24%"}, {"frequency_cm-1": 85, "symmetry": "B2 (∥ b)", "relative_intensity": 2, "raman_active": true, "kinetic_energy": "F 64%, Au 36%"}, {"frequency_cm-1": 87, "symmetry": "B1 (∥ a)", "relative_intensity": 1, "raman_active": true, "kinetic_energy": "F 67%, Au 33%"}, {"frequency_cm-1": 110, "symmetry": "B1 (∥ a)", "relative_intensity": 0, "raman_active": true, "kinetic_energy": "F 84%, Au 16%"}, {"frequency_cm-1": 119, "symmetry": "B2 (∥ b)", "relative_intensity": 0, "raman_active": true, "kinetic_energy": "F 99%"}, {"frequency_cm-1": 148, "symmetry": "B2 (∥ b)", "relative_intensity": 0, "raman_active": true, "kinetic_energy": "F 67%, Au 33%"}, {"frequency_cm-1": 169, "symmetry": "A2", "relative_intensity": null, "raman_active": true, "kinetic_energy": "F 100%"}, {"frequency_cm-1": 183, "symmetry": "A1 (∥ c)", "relative_intensity": 0, "raman_active": true, "kinetic_energy": "F 100%"}, {"frequency_cm-1": 193, "symmetry": "A2", "relative_intensity": null, "raman_active": true, "kinetic_energy": "F 100%"}, {"frequency_cm-1": 198, "symmetry": "B1 (∥ a)", "relative_intensity": 3, "raman_active": true, "kinetic_energy": "F 73%, Au 27%"}, {"frequency_cm-1": 200, "symmetry": "A1 (∥ c)", "relative_intensity": 1, "raman_active": true, "kinetic_energy": "F 96%"}, {"frequency_cm-1": 228, "symmetry": "B2 (∥ b)", "relative_intensity": 24, "raman_active": true, "kinetic_energy": "F 72%, Au 28%"}, {"frequency_cm-1": 229, "symmetry": "B1 (∥ a)", "relative_intensity": 23, "raman_active": true, "kinetic_energy": "F 67%, Au 33%"}, {"frequency_cm-1": 241, "symmetry": "A2", "relative_intensity": null, "raman_active": true, "kinetic_energy": "F 96%"}, {"frequency_cm-1": 298, "symmetry": "A2", "relative_intensity": null, "raman_active": true, "kinetic_energy": "F 97%"}, {"frequency_cm-1": 305, "symmetry": "A1 (∥ c)", "relative_intensity": 4, "raman_active": true, "kinetic_energy": "F 94%", "motion": "stretches Au–F"}, {"frequency_cm-1": 309, "symmetry": "B1 (∥ a)", "relative_intensity": 1, "raman_active": true, "kinetic_energy": "F 97%"}, {"frequency_cm-1": 315, "symmetry": "B2 (∥ b)", "relative_intensity": 13, "raman_active": true, "kinetic_energy": "F 88%", "motion": "stretches Au–F"}, {"frequency_cm-1": 472, "symmetry": "B2 (∥ b)", "relative_intensity": 100, "raman_active": true, "kinetic_energy": "F 97%", "motion": "stretches Au–F"}, {"frequency_cm-1": 475, "symmetry": "B1 (∥ a)", "relative_intensity": 96, "raman_active": true, "kinetic_energy": "F 97%", "motion": "stretches Au–F"}, {"frequency_cm-1": 489, "symmetry": "A1 (∥ c)", "relative_intensity": 22, "raman_active": true, "kinetic_energy": "F 94%", "motion": "stretches Au–F"}, {"frequency_cm-1": 504, "symmetry": "A2", "relative_intensity": null, "raman_active": true, "kinetic_energy": "F 95%", "motion": "stretches Au–F"}, {"frequency_cm-1": 621, "symmetry": "B2 (∥ b)", "relative_intensity": 59, "raman_active": true, "kinetic_energy": "F 87%", "motion": "stretches Au–F"}, {"frequency_cm-1": 621, "symmetry": "B1 (∥ a)", "relative_intensity": 81, "raman_active": true, "kinetic_energy": "F 87%", "motion": "stretches Au–F"}, {"frequency_cm-1": 622, "symmetry": "A2", "relative_intensity": null, "raman_active": true, "kinetic_energy": "F 89%", "motion": "stretches Au–F"}, {"frequency_cm-1": 635, "symmetry": "A1 (∥ c)", "relative_intensity": 60, "raman_active": true, "kinetic_energy": "F 89%", "motion": "stretches Au–F"}]}, "ground_state": {"method": "r²SCAN", "program": "dft", "energy_above_hull_meV_per_atom": 39, "magnetic_order": "antiferromagnetic"}, "notes_on_the_results": {"notes": ["The second strongest line, at 475 cm⁻¹, is 96% as strong as the strongest, so a small error could make them change places.", "The Born charges, as means over directions and each element's atoms, are 3.03 for Au and −0.76 for F. A line's dipole needn't follow from the mean Born charges, since their principal values run from 2.58 to 3.84 for Au and from −2.17 to −0.13 for F.", "The remaining notes are on the crystal's structure and ground state.", "In its magnetic order, a distortion strains the crystal by up to 0.2% and shifts atoms by up to 0.01 Å, which is averaged out in the structure that is given.", "Without a U, the gap in r²SCAN of a compound with moments on an open d shell can be several times too narrow."]}, "run_times": {"this_property": ["r²SCAN finite-difference Γ-point phonons with their ground state (20 atoms, 168 k-points, spin-polarised): 25 min on 16 vCPUs (AMD EPYC).", "r²SCAN single point with Berry-phase polarisation, 61 runs (20 atoms, 245 k-points, spin-polarised): 29 s to 2.0 min each on 16 vCPUs (AMD EPYC), summing to 59 min.", "HSE06 single point (20 atoms, 32 k-points, spin-polarised): 60 s on 16 vCPUs (AMD EPYC).", "HSE06 DFPT permittivity and Born charges with their ground state (20 atoms, 32 k-points, spin-polarised): 36 min on 32 vCPUs (AMD EPYC).", "Together these used 42 vCPU-hours."]}}